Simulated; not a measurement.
{"formula": "LiCrSi2O6", "space_group": "P2_1/c", "property": "altermagnetism and spin splitting", "method": {"name": "r²SCAN+U (U = 1 eV on Cr)", "program": "dft", "known_error": "Its classing of a given order agreed with a second analysis for all 137 antiferromagnets in our tests, so it is as sure as the calculated order and structure."}, "notes": ["The remaining notes are on the crystal's structure and ground state.", "In our tests on oxides, the gap in r²SCAN with a U missed measured ones by 0.5 eV on average, and was about as often too wide as too narrow.", "r²SCAN+U can choose the wrong magnetic order, or give one to a crystal that really has none."], "structure": {"cell": {"a": 9.194, "b": 8.604, "c": 5.235, "beta": 102.49}, "sites": [["Li", "4e", 0.2497, 0.008, 0.0176], ["Cr", "4e", 0.2502, 0.6574, 0.0193], ["Si", "4e", 0.05, 0.159, 0.2723], ["Si", "4e", 0.4484, 0.1598, 0.6954], ["O", "4e", 0.1099, 0.2298, 0.0246], ["O", "4e", 0.1177, 0.5119, 0.8083], ["O", "4e", 0.133, 0.6663, 0.2991], ["O", "4e", 0.368, 0.6651, 0.7376], ["O", "4e", 0.3741, 0.5039, 0.2342], ["O", "4e", 0.394, 0.217, 0.3931]], "relaxed_in": "r²SCAN+U (U = 1 eV on Cr)", "starting_structure": "a calculated one from the Materials Project"}, "values": {"is_altermagnet": false, "largest_spin_moment_within_a_sphere_μB": 2.39, "best_other_order_less_best_altermagnet_meV_per_magnetic_atom": -0.8}, "measured": ["Measured: ordered moment 2.06 μB (for Cr, by neutron diffraction).", "Measured: ordered moment 2.06 μB (monoclinic pyroxene, low-temperature, powder, for Cr, neutron diffraction)."], "ground_state": {"method": "r²SCAN+U", "program": "dft", "energy_above_hull_meV_per_atom": 0, "magnetic_order": "antiferromagnetic"}, "notes_on_the_results": {"notes": ["In the calculated order, spins are opposed in all of the Cr–Cr pairs at 3.06 Å. The real crystal's pattern can be another.", "It isn't an altermagnet, since an inversion takes one spin's atoms to the other's, which makes the two spins' bands the same at every k-point. Of the orders that were searched, the best altermagnet lies 0.8 meV per Cr higher. That compares the best order of each sort on the structure and k-points of the search's rougher runs, and so leaves out what each gains by relaxing."]}}